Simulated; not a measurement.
{"film": "porous organosilicate glass (SiCOH) with two methyl groups to three Si", "guest": "Na", "charge": "+1", "method": "Plane-wave PAW DFT in our DFT code, at Γ, in fixed periodic cells with one added atom of the guest. Many starts were proposed by a learned potential, and r²SCAN found every structure here, with a cutoff of 330 eV, coarse grids and a held total spin. Energies are single points at those structures, with a free spin and the program's search for lower electronic states, in r²SCAN, r²SCAN+rVV10 and PBEsol at 570 eV, and in HSE06 and DD-PBE0 at 510 eV. (The cutoffs are smooth, and the program's warnings quote their upper ends, 10% higher.) Another method may prefer another site, spin or path than r²SCAN's. DD-PBE0 is PBE0 with 1/ε∞ of exact exchange, here 0.54. A full shell with a wide gap was tested for a magnetic state only in r²SCAN. There is no spin–orbit coupling, and no thermal or zero-point term. A cell's highest filled and lowest empty Kohn–Sham levels are given where they lie at the guest, shifted for its images, which can put them outside the gap.", "cells": "The film is modelled by 5 periodic cells, with no surface, which were chosen from 12 for a low energy and a wide gap. Each was built from chosen groups, with no dangling bond, by Wooten, Winer and Weaire's bond switching on our own rough springs, at a chosen 1.12 g/cm³ and around a pore about 1 nm wide, so its chemistry is assumed, and a deposited film has more defects. The learned potential PET-MAD-S 1.6 then relaxed each, with or without a brief anneal, and kept whichever of 50 or more local disturbances lowered it, and r²SCAN+rVV10 relaxed it to zero stress. This record uses 3 of them.", "check_against_measurements": "This film and charge haven't been checked. In the method's main check, which it missed, singly charged ions' barriers in SiO₂ and As₂Se₃ were about a quarter too low. Six looser comparisons were from 56% too low to 31% too high, and four disputed or doubtful measurements were missed by factors of 2 to 9.", "known_errors": "Cells' barriers scatter by a median 21% of their mean. A missed chain leaves a barrier too high, and a missed site too low. Searched twice as hard from another seed, 11 barriers under 2.8 eV moved by a mean of 7% (37% at worst). Higher ones are usually too high: 11 moved by a mean of 12% (39% at worst), mostly downwards. The RPA, at r²SCAN's structures, differed from 113 full shells' barriers by a mean of 4%, and VASP's r²SCAN from 14 barriers by 1%. In cells four times as large, 9 barriers at charge +1 moved by a mean of 1.4%, and 3 other saddles weren't found again. Real films have rarer and deeper traps, and other defects, than a few small cells do.", "film_alone": {"atoms_in_a_cell": {"Si": 27, "C": 18, "O": 45, "H": 54}, "density_g_per_cm3": 1.29, "r²SCAN_permittivity_at_Γ_as_a_median_of_three_cells": {"static": 2.59, "optical": 1.85}, "gap_at_Γ_eV": {"r²SCAN": 6.39, "r²SCAN+rVV10": 6.26, "PBEsol": 5.65, "HSE06": 7.02, "DD-PBE0": 10.24}}, "definitions": "A cell's barrier is the highest top on the lowest chain of hops found that takes the guest from its lowest site to a site at least 10 Å away, and counts from the lowest site. The search, in r²SCAN, pulled the guest from the low sites in many directions, ran elastic bands between some of them, converged the saddles that mattered, and relaxed to both sides of each. The other methods were run only at the first site and r²SCAN's one or two highest tops, so they can miss their own highest. It's that atom's own barrier, with no field and no other defect. The charge is the whole cell's, and the barrier has no correction for its images. The film's strain energy is that of its atoms as they stand, with the guest taken away, over the untouched film. Its lasting change compares the last site with the first, each emptied and relaxed. Two of the film's atoms count as bonded up to 0.33 Å over their covalent radii's sum, unless both are Si, Ge, B or P and they share two or more N, O or C neighbours. A bond is listed as broken or made only if their distance also changes by over 0.5 Å, and a metal's contacts with metals, Si or Ge aren't listed.", "this_charge's_mean_energy_over_the_stablest_at_mid-gap_eV": {"r²SCAN": 0.0, "HSE06": 0.0}, "mean_barrier_eV": {"r²SCAN": 0.64, "r²SCAN+rVV10": 0.65, "PBEsol": 0.63, "HSE06": 0.61, "DD-PBE0": 0.64}, "methods_spread_percent_of_r²SCAN's": 6, "methods_agree_on_the_cells'_order": false, "rates": {"about": "log₁₀ of the rate a second of such a move, from each method's mean barrier, with an assumed prefactor of 10¹³ a second, no field, and the film and the charge unchanged. An error of 0.2 eV is 1.5 powers of ten at 400 °C.", "100 °C": {"r²SCAN": 4.4, "r²SCAN+rVV10": 4.2, "PBEsol": 4.5, "HSE06": 4.8, "DD-PBE0": 4.4, "r²SCAN's_slowest_and_fastest_cells": [4.3, 4.5]}, "400 °C": {"r²SCAN": 8.2, "r²SCAN+rVV10": 8.1, "PBEsol": 8.3, "HSE06": 8.4, "DD-PBE0": 8.2, "r²SCAN's_slowest_and_fastest_cells": [8.2, 8.3]}}, "by_cell": {"cell 1": {"search": "229 pulls and 3 bands met 117 sites and 30 converged saddles, in 10,822 force calls, of which the last 4,028 gained little or nothing.", "barrier_eV": {"r²SCAN": 0.64, "r²SCAN+rVV10": 0.64, "PBEsol": 0.66, "HSE06": 0.62, "DD-PBE0": 0.64, "RPA on r²SCAN's orbitals, at Γ only, with a screening cutoff of 400 eV": 0.61}, "r²SCAN": {"lowest_site": {"film's_bonds_changed": "none", "neighbours_Å": "O 2.38, H 2.44, O 2.52, O 2.57, O 2.68, O 2.71", "guest's_Bader_charge_e": 0.91, "cell's_moment_μB": 0, "film's_strain_energy_eV": 0.56, "atoms_within_3.6_Å_of_the_guest_xyz": "O -2.03 0.72 1.01; H 0.50 2.28 -0.69; O -1.07 -1.21 -1.94; O 1.05 -2.18 -0.87; H -0.29 1.51 -2.11; O 1.97 0.37 1.78; O -0.20 -2.32 1.38; C 0.36 2.32 -1.78; O -0.34 0.64 2.92; Si 1.13 -2.85 0.62; Si 0.04 -2.40 -2.15; Si -1.89 0.31 2.61; O -3.07 0.35 -1.37; Si 3.11 -0.75 1.43; Si -3.39 0.95 0.10; Si 1.25 0.82 3.21; O 2.40 -2.21 1.38"}, "highest_top": {"distance_from_the_lowest_site_Å": 6.0, "film's_bonds_changed_since_then": "none", "neighbours_Å": "H 2.38, O 2.49, O 2.49, H 2.52, O 2.73", "guest's_Bader_charge_e": 0.93, "cell's_moment_μB": 0, "film's_strain_energy_eV": 0.38, "atoms_within_3.6_Å_of_the_guest_xyz": "H 0.03 1.77 -1.59; O 2.08 -0.27 1.33; O -0.16 -1.30 2.12; H 0.19 0.21 -2.50; C 0.63 1.19 -2.30; O 1.24 -2.42 0.27; H 1.65 1.07 -1.91; Si 1.36 -1.68 1.71; H -0.79 -2.42 -2.44"}, "hops": [{"top_eV": 0.59, "neighbours_at_the_top_Å": "O 2.36, O 2.40, O 2.79", "next_site_eV": 0.36, "neighbours_there_Å": "O 2.45, O 2.46, O 2.49, O 2.70, O 2.77", "guest_moves_Å": 7.9, "film's_largest_move_Å": 2.2, "lesser_sites_passed": 4}, {"top_eV": 0.6, "neighbours_at_the_top_Å": "O 2.36, O 2.39, H 2.56, O 2.82", "next_site_eV": 0.21, "neighbours_there_Å": "O 2.47, O 2.50, O 2.53, O 2.54, O 2.61", "guest_moves_Å": 0.4, "film's_largest_move_Å": 1.9, "lesser_sites_passed": 4}, {"top_eV": 0.46, "neighbours_at_the_top_Å": "O 2.37, O 2.38, O 2.76", "next_site_eV": 0.05, "neighbours_there_Å": "H 2.39, O 2.40, O 2.40, O 2.55, O 2.85", "guest_moves_Å": 7.1, "film's_largest_move_Å": 2.2, "lesser_sites_passed": 4}, {"top_eV": 0.64, "neighbours_at_the_top_Å": "H 2.38, O 2.49, O 2.49, H 2.52, O 2.73", "next_site_eV": 0.28, "neighbours_there_Å": "O 2.33, H 2.36, O 2.45, O 2.60, O 2.85", "guest_moves_Å": 8.8, "film's_largest_move_Å": 1.8, "lesser_sites_passed": 5}, {"top_eV": 0.48, "top_is": "the highest point of a pull or a band, as no saddle converged", "neighbours_at_the_top_Å": "O 2.29, H 2.36, H 2.42, H 2.52, O 2.65", "next_site_eV": 0.17, "neighbours_there_Å": "O 2.37, O 2.40, O 2.47, O 2.48, H 2.52, H 2.53, O 2.60", "guest_moves_Å": 2.2, "film's_largest_move_Å": 3.0, "lesser_sites_passed": 2}, {"top_eV": 0.62, "neighbours_at_the_top_Å": "O 2.29, O 2.35, O 2.73, O 2.78", "next_site_eV": 0.53, "neighbours_there_Å": "O 2.29, O 2.35, O 2.55, O 2.78", "guest_moves_Å": 3.3, "film's_largest_move_Å": 1.0}], "film's_bonds_changed_at_the_end": "none", "lasting_change_in_the_film_eV": -0.07}}, "cell 2": {"search": "102 pulls and 3 bands met 50 sites and 14 converged saddles, in 4,265 force calls, of which the last 3,711 gained little or nothing.", "barrier_eV": {"r²SCAN": 0.63, "r²SCAN+rVV10": 0.68, "PBEsol": 0.59, "HSE06": 0.54, "DD-PBE0": 0.6}, "r²SCAN": {"lowest_site": {"film's_bonds_changed": "none", "neighbours_Å": "O 2.33, O 2.35, O 2.36", "guest's_Bader_charge_e": 0.91, "cell's_moment_μB": 0, "film's_strain_energy_eV": 0.39, "atoms_within_3.6_Å_of_the_guest_xyz": "O -0.89 -2.16 -0.01; O 0.37 1.70 -1.58; O 1.93 -0.96 0.94; H -0.03 0.96 2.46; H -2.08 0.00 1.74; O -1.99 0.74 -2.01; O -1.60 2.45 -0.09; O 1.38 -2.30 -1.21; Si -1.22 2.13 -1.64; C 1.02 0.94 2.77; H 1.56 1.72 2.24; Si 1.84 -0.70 2.56; Si -0.07 -3.03 -1.12; C -2.19 -0.99 2.19; Si 2.58 -2.00 -0.16; Si -2.24 -2.33 0.93; H 0.46 -0.24 -3.38; H -1.39 -1.16 2.91; Si 1.90 2.17 -1.98; O 2.77 0.80 -2.02"}, "highest_top": {"distance_from_the_lowest_site_Å": 7.5, "film's_bonds_changed_since_then": "none", "neighbours_Å": "O 2.30, O 2.38", "guest's_Bader_charge_e": 0.95, "cell's_moment_μB": 0, "film's_strain_energy_eV": 0.37, "atoms_within_3.6_Å_of_the_guest_xyz": "O -2.00 -0.19 -1.13; O -0.21 -1.92 -1.39; Si -1.43 -1.22 -2.27; O -1.61 2.32 -1.27; Si -2.81 1.24 -1.15; H 0.06 0.41 -3.37"}, "hops": [{"top_eV": 0.19, "neighbours_at_the_top_Å": "O 2.33, O 2.39, H 2.46, O 2.50, H 2.53", "next_site_eV": 0.07, "neighbours_there_Å": "O 2.42, O 2.43, O 2.44, O 2.48, H 2.49, H 2.57", "guest_moves_Å": 2.1, "film's_largest_move_Å": 1.4}, {"top_eV": 0.63, "neighbours_at_the_top_Å": "O 2.30, O 2.38", "next_site_eV": 0.05, "neighbours_there_Å": "O 2.31, O 2.37, O 2.40, O 2.58", "guest_moves_Å": 10.2, "film's_largest_move_Å": 2.2, "lesser_sites_passed": 2}], "film's_bonds_changed_at_the_end": "none", "lasting_change_in_the_film_eV": 0.06}}, "cell 3": {"search": "97 pulls and 1 bands met 58 sites and 8 converged saddles, in 4,494 force calls, of which the last 3,762 gained little or nothing.", "barrier_eV": {"r²SCAN": 0.64, "r²SCAN+rVV10": 0.63, "PBEsol": 0.63, "HSE06": 0.66, "DD-PBE0": 0.68}, "r²SCAN": {"lowest_site": {"film's_bonds_changed": "none", "neighbours_Å": "O 2.31, O 2.41, O 2.43, O 2.45, O 2.58", "guest's_Bader_charge_e": 0.91, "cell's_moment_μB": 0, "film's_strain_energy_eV": 0.63, "atoms_within_3.6_Å_of_the_guest_xyz": "O -1.63 -0.84 1.40; O -1.14 -0.70 -2.01; O 1.42 -0.56 -1.89; O -0.44 1.35 2.00; O 1.75 -1.87 0.29; Si 2.60 -1.15 -0.92; Si -1.55 0.30 2.56; H 2.87 1.03 0.20; Si 0.21 -1.17 -2.83; Si -2.85 -1.82 0.83; O -3.29 -1.18 -0.58; C 3.53 0.28 -0.23; Si -2.79 -0.79 -2.08"}, "highest_top": {"distance_from_the_lowest_site_Å": 5.7, "film's_bonds_changed_since_then": "none", "neighbours_Å": "O 2.29, H 2.31, H 2.42, H 2.54, O 2.80, O 2.84", "guest's_Bader_charge_e": 0.92, "cell's_moment_μB": 0, "film's_strain_energy_eV": 0.66, "atoms_within_3.6_Å_of_the_guest_xyz": "O 1.37 1.83 0.15; H -1.41 1.55 -0.98; H -0.89 -2.23 -0.28; H -1.89 1.51 0.77; H 0.67 -2.36 -1.17; C -2.24 1.58 -0.27; C 0.07 -2.75 -0.34; O 0.65 1.57 -2.23; H -0.24 0.96 2.66; O 2.04 -1.52 1.26; Si 1.79 2.03 1.72; Si 1.00 -2.79 1.26; Si 1.76 2.38 -1.36; C 0.25 1.94 2.72; O -1.16 0.12 -3.28; O -0.04 -2.58 2.50"}, "hops": [{"top_eV": 0.64, "top_is": "the highest point of a pull or a band, as no saddle converged", "neighbours_at_the_top_Å": "O 2.29, H 2.31, H 2.42, H 2.54, O 2.80, O 2.84", "next_site_eV": 0.25, "neighbours_there_Å": "H 2.43, H 2.48, O 2.49, O 2.49, O 2.61, O 2.77", "guest_moves_Å": 6.2, "film's_largest_move_Å": 2.0, "lesser_sites_passed": 1}, {"top_eV": 0.51, "top_is": "the highest point of a pull or a band, as no saddle converged", "neighbours_at_the_top_Å": "O 2.37, O 2.46, H 2.55, H 2.57, O 2.76", "next_site_eV": 0.31, "neighbours_there_Å": "O 2.32, O 2.39, O 2.52", "guest_moves_Å": 3.8, "film's_largest_move_Å": 1.6}, {"top_eV": 0.45, "neighbours_at_the_top_Å": "O 2.37, O 2.43, H 2.46, H 2.48", "next_site_eV": 0.39, "neighbours_there_Å": "O 2.44, O 2.46, H 2.48, O 2.60, O 2.69", "guest_moves_Å": 3.1, "film's_largest_move_Å": 0.9}], "film's_bonds_changed_at_the_end": "none", "lasting_change_in_the_film_eV": -0.15}}}, "doubts": ["Some of these results are doubtful; see the notes after them."], "notes_on_the_results": {"doubts": ["The highest top in cell 3 is the highest point of a pull or a band, as no saddle converged, so it's rough, and more often too high than too low."]}, "run_times": ["further relaxations at one charge, in r²SCAN at the searches' cutoff, in our DFT code, 3 runs (145 atoms): 690 to 1,108 s each on 8 vCPUs (AMD EPYC).", "a stretch of the search for hops, in r²SCAN at the searches' cutoff, in our DFT code, 8 runs (145 atoms): 2,034 to 7,669 s each on 8 vCPUs (AMD EPYC, Intel Xeon).", "single points in r²SCAN, with the search for lower states, in our DFT code, 10 runs (144 to 145 atoms): 36 to 895 s each on 8 vCPUs (AMD EPYC, Intel Xeon).", "single points in r²SCAN, then r²SCAN+rVV10, then PBEsol, with the search for lower states, in our DFT code, 8 runs (145 atoms): 64 to 288 s each on 8 vCPUs (AMD EPYC, Intel Xeon).", "single points in HSE06, then DD-PBE0, with the search for lower states, in our DFT code, 8 runs (145 atoms): 14 to 24 s each on one H200.", "relaxations of the film with the guest taken out, in r²SCAN at the searches' cutoff, in our DFT code, 3 runs (144 atoms): 198 to 399 s each on 4 vCPUs (AMD EPYC).", "single point with r²SCAN, then the RPA, in our DFT code, 3 runs (145 atoms): 74 to 80 s each on one H200."]}